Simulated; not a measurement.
{"formula": "MnPd6Zn3", "space_group": "P2_1/m", "property": "plasma frequency and Fermi velocity", "method": {"name": "r²SCAN", "program": "The DFT code and BoltzTraP2 26.3.1", "known_error": "In our tests on 28 metals, its plasma frequencies missed the measured ones by 13% in the median and were mostly too high, most of all in the magnets Fe and FeSn, at 1.7 and 2.6 times the measured."}, "notes": ["BoltzTraP2 interpolated the bands from 4048 irreducible k-points. The sums over the Fermi surface are at 300 K, without spin–orbit coupling. The plasma frequency is Drude's, unscreened. All electrons are taken to have one mean free path λ, which isn't calculated. Correlations that make electrons heavier are left out.", "These are the figures of the magnetic order that is given, and can change much with that order.", "The remaining notes are on the crystal's structure and ground state.", "r²SCAN can give a metal moments that are too large, or that the real one lacks, and can choose the wrong order."], "values": {"plasma_frequency_eV": 4.25, "rms_fermi_velocity_1e5_m_per_s": 6.14, "resistivity_times_mean_free_path_1e-16_ohm_m2": 17.8, "lowest_plasma_frequency_eV": 3.35, "highest_plasma_frequency_eV": 5.02, "resistivity_times_mean_free_path_along_best_axis_1e-16_ohm_m2": 13.1, "resistivity_times_mean_free_path_along_worst_axis_1e-16_ohm_m2": 27.8}, "structure": {"cell": {"a": 8.012, "b": 4.079, "c": 8.86, "beta": 97.66}, "sites": [["Mn", "2e", 0.0538, 0.25, 0.3956], ["Pd", "2e", 0.1663, 0.25, 0.7094], ["Pd", "2e", 0.3684, 0.25, 0.3101], ["Pd", "2e", 0.5403, 0.25, 0.8991], ["Pd", "2e", 0.7378, 0.25, 0.4862], ["Pd", "2e", 0.85, 0.25, 0.789], ["Pd", "2e", 0.936, 0.25, 0.0954], ["Zn", "2e", 0.2449, 0.25, 0.0197], ["Zn", "2e", 0.4517, 0.25, 0.6031], ["Zn", "2e", 0.6489, 0.25, 0.191]], "relaxed_in": "r²SCAN", "starting_structure": "a calculated one from the Alexandria database"}, "ground_state": {"method": "r²SCAN", "program": "dft", "energy_above_hull_meV_per_atom": 6, "magnetic_order": "antiferromagnetic"}, "notes_on_the_results": {"notes": ["The plasma frequency is 5.02 eV at 3° from the normal to the bc plane, 4.23 along b and 3.35 at 3° from c, with a root mean square of 4.25. On their own k-mesh, these sums have 0.26 states per eV and atom at the Fermi level.", "The resistivity times λ is 13.1 × 10⁻¹⁶ Ω m² at 3° from the normal to the bc plane, 17.7 along b and 27.8 at 3° from c, with a harmonic mean of 17.8."]}, "run_times": {"this_property": ["r²SCAN single point with band energies, 30 runs (20 atoms, 320 k-points, spin-polarised): from 1.9 min (bands at 160 k-points) to 8.2 min (bands at 311 k-points) on 16 vCPUs, summing to 2.3 h.", "BoltzTraP2, band interpolation and Boltzmann transport, 4 runs (20 atoms, 14 bands): from 6 s (77 irreducible k-points) to 13 s (1,454 irreducible k-points) on 4 vCPUs (AMD EPYC), summing to 34 s.", "BoltzTraP2, band interpolation and Boltzmann transport (20 atoms, 14 bands, 4,048 irreducible k-points): 48 s on 32 vCPUs (AMD EPYC).", "Together these used 37 vCPU-hours."]}}